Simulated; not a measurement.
{"material": "ZnO/Cd₀.₂₅Zn₀.₇₅O on ZnO(0001)", "family": "junctions of wurtzite nitrides and oxides", "design": {"substrate": "ZnO", "face": "0001", "first": "ZnO", "second": "Cd0.25Zn0.75O"}, "junction": "ZnO/Cd₀.₂₅Zn₀.₇₅O on ZnO(0001)", "substrate": "ZnO", "face": "0001", "method": "VASP. Each layer is strained to the substrate's lattice and relaxed in r²SCAN+rVV10. Its band edges are HSE06's, plus the shift that spin–orbit coupling gives the valence edge in r²SCAN. A superlattice of the two, relaxed in r²SCAN, lines them up. An alloy's conduction edge is the centre of its lowest unfolded valley.", "check_against_measurements": {"summary": "Against ten measured wurtzite junctions, all with GaN or ZnO as one side, changes in the barrier for holes were worse than predicting none. That comes from ScAlN on GaN, which missed a second-hand value (Jin et al., 2020, as quoted by Lonergan et al., 2026) by 0.79 eV. Our DFT code gives the same barrier within 0.01, and the cause is unchecked. Scandium was left out of these rules after that was seen. The other nine missed by 0.07 on average, where their measured barriers average only 0.11 and none is over 0.25, so they miss the bar too. Of four barriers for electrons, two came out at about half the measured value, and one at over twice it. Larger barriers are unchecked, and the gaps weren't scored.", "properties": {"barrier for electrons": {"bar": "missed, with only four measured junctions against the six needed, which were 0.18 eV off on barriers that average 0.33", "least_change_taken_as_resolved": "0.35 eV"}, "barrier for holes": {"bar": "missed, with an error in a change of 0.25 eV, or 0.09 without one junction with scandium, where predicting no change has 0.17 and the bar is half of that", "least_change_taken_as_resolved": "0.35 eV"}}, "failed": {"barrier for holes, counting one junction with scandium, which was then left out of the family": "an error in a change of 0.25 eV, against a bar of 0.09 and 0.17 for predicting no change"}}, "limits": "The atoms are at rest and the interfaces abrupt. Each layer is taken as coherent and uniform, whether or not it could be grown so. This method's gaps are mostly too small, by up to about 0.3 eV in cubic III–V compounds, 0.5 in cubic II–VI ones and 0.9 in ZnO, so it can close a narrow gap that is really open. On this polar face the layers' polarisation gives them fields. The barriers are the steps at the interfaces, without those. An alloy's small cell can split its top valence bands without any strain, which lifts its valence edge. The small cell also mixes the valleys, so the conduction edge can lie 0.3 eV above the cell's lowest level, and is then uncertain by about 0.1. The line-up is the mean over two cuts of the alloy's cell, of which the first is shown.", "definition": "A barrier is the step in energy that a carrier meets in passing from the first layer into the second, as the mean of the superlattice's two interfaces. For electrons it is the second layer's conduction edge less the first's, and for holes the first layer's valence edge less the second's.", "barriers_eV": {"HSE06": {"electrons": -0.549, "holes": -0.074}, "HSE06 with spin–orbit coupling": {"electrons": -0.549, "holes": -0.061}}, "alignment_as_calculated": "of type I, with both carriers in the second layer, though its smaller barrier is near enough to zero for the method's error to change the type", "fields_along_0001_in_the_superlattices_layers_MV_per_cm": [4.9, -4.0], "first_layer": {"material": "ZnO", "cell": "four atoms", "unstrained_a_by_Vegards_law_A": 3.228, "mean_strain_in_plane_percent": 0.0, "strain_along_growth_axis_percent": -0.02, "mean_tensile_stress_in_plane_GPa": -0.1, "mean_bond_lengths_A": {"Zn–O": 1.97}, "band_gap_eV": {"HSE06": 2.491, "HSE06 with spin–orbit coupling": 2.472}, "HSE06_valleys_above_conduction_edge_eV": {"Γ": [-0.0], "U": [4.82, 4.82, 4.82], "M": [5.35, 5.35, 5.35], "K": [6.86]}, "r2SCAN_splitting_of_top_two_valence_bands_eV": 0.036, "structure_before_relaxing": {"cell_A": [[3.228, 0.0, 0.0], [-1.614, 2.796, 0.0], [0.0, 0.0, 5.214]], "symbols": ["Zn", "O", "Zn", "O"], "positions_A": [[0.0, 1.864, 1.304], [0.0, 1.864, 3.259], [1.614, 0.932, 3.91], [1.614, 0.932, 0.652]]}, "structure_after_relaxing": {"cell_A": [[3.228, 0.0, 0.0], [-1.614, 2.796, 0.0], [0.0, 0.0, 5.213]], "symbols": ["Zn", "O", "Zn", "O"], "positions_A": [[0.0, 1.864, 1.293], [-0.0, 1.864, 3.268], [1.614, 0.932, 3.899], [1.614, 0.932, 0.662]]}}, "second_layer": {"material": "Cd0.25Zn0.75O", "cell": "one special quasirandom structure of 32 atoms", "unstrained_a_by_Vegards_law_A": 3.32, "mean_strain_in_plane_percent": -2.77, "strain_along_growth_axis_percent": 2.78, "mean_tensile_stress_in_plane_GPa": -4.6, "mean_bond_lengths_A": {"Cd–O": 2.158, "Zn–O": 1.968}, "band_gap_eV": {"HSE06": 1.868, "HSE06 with spin–orbit coupling": 1.862}, "HSE06_valleys_above_conduction_edge_eV": {"Γ": [0.0], "U": [4.67, 4.73, 4.75], "M": [5.17, 5.16, 5.15], "K": [6.19]}, "r2SCAN_splitting_of_top_two_valence_bands_by_strain_and_the_cells_low_symmetry_eV": 0.034, "structure_before_relaxing": {"cell_A": [[6.456, 0.0, 0.0], [-3.228, 5.591, 0.0], [0.0, 0.0, 10.921]], "symbols": ["Cd", "O", "Zn", "O", "Zn", "O", "Zn", "O", "Zn", "O", "Cd", "O", "Zn", "O", "Zn", "O", "Zn", "O", "Zn", "O", "Cd", "O", "Zn", "O", "Zn", "O", "Zn", "O", "Cd", "O", "Zn", "O"], "positions_A": [[0.0, 1.864, 1.365], [0.0, 1.864, 3.413], [1.614, 0.932, 4.095], [1.614, 0.932, 0.683], [0.0, 1.864, 6.825], [0.0, 1.864, 8.873], [1.614, 0.932, 9.556], [1.614, 0.932, 6.143], [-1.614, 4.659, 1.365], [-1.614, 4.659, 3.413], [0.0, 3.727, 4.095], [0.0, 3.727, 0.683], [-1.614, 4.659, 6.825], [-1.614, 4.659, 8.873], [0.0, 3.727, 9.556], [0.0, 3.727, 6.143], [3.228, 1.864, 1.365], [3.228, 1.864, 3.413], [4.842, 0.932, 4.095], [4.842, 0.932, 0.683], [3.228, 1.864, 6.825], [3.228, 1.864, 8.873], [4.842, 0.932, 9.556], [4.842, 0.932, 6.143], [1.614, 4.659, 1.365], [1.614, 4.659, 3.413], [3.228, 3.727, 4.095], [3.228, 3.727, 0.683], [1.614, 4.659, 6.825], [1.614, 4.659, 8.873], [3.228, 3.727, 9.556], [3.228, 3.727, 6.143]]}, "structure_after_relaxing": {"cell_A": [[6.456, 0.0, 0.0], [-3.228, 5.591, 0.0], [0.0, 0.0, 11.036]], "symbols": ["Cd", "O", "Zn", "O", "Zn", "O", "Zn", "O", "Zn", "O", "Cd", "O", "Zn", "O", "Zn", "O", "Zn", "O", "Zn", "O", "Cd", "O", "Zn", "O", "Zn", "O", "Zn", "O", "Cd", "O", "Zn", "O"], "positions_A": [[0.018, 1.888, 1.454], [0.018, 1.8, 3.58], [1.626, 0.908, 4.174], [1.706, 0.879, 0.564], [0.011, 1.794, 6.942], [-0.031, 1.818, 8.947], [1.586, 0.902, 9.661], [1.546, 0.854, 6.146], [-1.613, 4.677, 1.332], [-1.684, 4.749, 3.277], [-0.015, 3.822, 4.318], [-0.032, 3.845, 0.544], [-1.642, 4.664, 6.962], [-1.681, 4.637, 8.941], [-0.057, 3.698, 9.621], [-0.055, 3.67, 6.464], [3.199, 1.84, 1.397], [3.203, 1.85, 3.39], [4.821, 0.924, 4.079], [4.733, 0.901, 0.644], [3.263, 1.902, 6.953], [3.213, 1.872, 9.112], [4.825, 0.938, 9.746], [4.957, 0.965, 6.023], [1.581, 4.661, 1.312], [1.677, 4.721, 3.278], [3.234, 3.751, 3.966], [3.222, 3.71, 0.735], [1.766, 4.668, 7.053], [1.62, 4.639, 9.196], [3.241, 3.711, 9.817], [3.394, 3.798, 5.918]]}}, "superlattice_before_relaxing": {"cell_A": [[6.456, 0.0, 0.0], [-3.228, 5.591, 0.0], [0.0, 0.0, 32.193]], "symbols": ["Zn", "O", "Zn", "O", "Zn", "O", "Zn", "O", "Zn", "O", "Zn", "O", "Zn", "O", "Zn", "O", "Zn", "O", "Zn", "O", "Zn", "O", "Zn", "O", "Zn", "O", "Zn", "O", "Zn", "O", "Zn", "O", "Zn", "O", "Zn", "O", "Zn", "O", "Zn", "O", "Zn", "O", "Zn", "O", "Zn", "O", "Zn", "O", "Cd", "O", "Zn", "O", "Zn", "O", "Zn", "O", "Zn", "O", "Cd", "O", "Zn", "O", "Zn", "O", "Zn", "O", "Zn", "O", "Cd", "O", "Zn", "O", "Zn", "O", "Zn", "O", "Cd", "O", "Zn", "O", "Cd", "O", "Zn", "O", "Zn", "O", "Cd", "O", "Zn", "O", "Zn", "O", "Zn", "O", "Zn", "O"], "positions_A": [[0.0, 1.864, 1.293], [-0.0, 1.864, 3.268], [1.614, 0.932, 3.899], [1.614, 0.932, 0.662], [0.0, 1.864, 6.506], [-0.0, 1.864, 8.481], [1.614, 0.932, 9.112], [1.614, 0.932, 5.875], [0.0, 1.864, 11.719], [-0.0, 1.864, 13.694], [1.614, 0.932, 14.325], [1.614, 0.932, 11.088], [-1.614, 4.659, 1.293], [-1.614, 4.659, 3.268], [-0.0, 3.727, 3.899], [0.0, 3.727, 0.662], [-1.614, 4.659, 6.506], [-1.614, 4.659, 8.481], [-0.0, 3.727, 9.112], [0.0, 3.727, 5.875], [-1.614, 4.659, 11.719], [-1.614, 4.659, 13.694], [-0.0, 3.727, 14.325], [0.0, 3.727, 11.088], [3.228, 1.864, 1.293], [3.228, 1.864, 3.268], [4.842, 0.932, 3.899], [4.842, 0.932, 0.662], [3.228, 1.864, 6.506], [3.228, 1.864, 8.481], [4.842, 0.932, 9.112], [4.842, 0.932, 5.875], [3.228, 1.864, 11.719], [3.228, 1.864, 13.694], [4.842, 0.932, 14.325], [4.842, 0.932, 11.088], [1.614, 4.659, 1.293], [1.614, 4.659, 3.268], [3.228, 3.727, 3.899], [3.228, 3.727, 0.662], [1.614, 4.659, 6.506], [1.614, 4.659, 8.481], [3.228, 3.727, 9.112], [3.228, 3.727, 5.875], [1.614, 4.659, 11.719], [1.614, 4.659, 13.694], [3.228, 3.727, 14.325], [3.228, 3.727, 11.088], [0.018, 1.888, 17.093], [0.018, 1.8, 19.219], [1.626, 0.908, 19.812], [1.706, 0.879, 16.203], [0.011, 1.794, 22.581], [-0.031, 1.818, 24.586], [1.586, 0.902, 25.3], [1.546, 0.854, 21.785], [-1.613, 4.677, 16.971], [-1.684, 4.749, 18.916], [-0.015, 3.822, 19.956], [-0.032, 3.845, 16.183], [-1.642, 4.664, 22.601], [-1.681, 4.637, 24.58], [-0.057, 3.698, 25.26], [-0.055, 3.67, 22.103], [3.199, 1.84, 17.036], [3.203, 1.85, 19.028], [4.821, 0.924, 19.718], [4.733, 0.901, 16.283], [3.263, 1.902, 22.592], [3.213, 1.872, 24.751], [4.825, 0.938, 25.385], [4.957, 0.965, 21.662], [1.581, 4.661, 16.951], [1.677, 4.721, 18.917], [3.234, 3.751, 19.605], [3.222, 3.71, 16.374], [1.766, 4.668, 22.692], [1.62, 4.639, 24.835], [3.241, 3.711, 25.456], [3.394, 3.798, 21.557], [0.018, 1.888, 28.129], [0.018, 1.8, 30.255], [1.626, 0.908, 30.849], [1.706, 0.879, 27.239], [-1.613, 4.677, 28.008], [-1.684, 4.749, 29.952], [-0.015, 3.822, 30.993], [-0.032, 3.845, 27.219], [3.199, 1.84, 28.072], [3.203, 1.85, 30.065], [4.821, 0.924, 30.754], [4.733, 0.901, 27.319], [1.581, 4.661, 27.987], [1.677, 4.721, 29.953], [3.234, 3.751, 30.641], [3.222, 3.71, 27.41]]}, "superlattice_after_relaxing": {"cell_A": [[6.456, 0.0, 0.0], [-3.228, 5.591, 0.0], [0.0, 0.0, 32.193]], "symbols": ["Zn", "O", "Zn", "O", "Zn", "O", "Zn", "O", "Zn", "O", "Zn", "O", "Zn", "O", "Zn", "O", "Zn", "O", "Zn", "O", "Zn", "O", "Zn", "O", "Zn", "O", "Zn", "O", "Zn", "O", "Zn", "O", "Zn", "O", "Zn", "O", "Zn", "O", "Zn", "O", "Zn", "O", "Zn", "O", "Zn", "O", "Zn", "O", "Cd", "O", "Zn", "O", "Zn", "O", "Zn", "O", "Zn", "O", "Cd", "O", "Zn", "O", "Zn", "O", "Zn", "O", "Zn", "O", "Cd", "O", "Zn", "O", "Zn", "O", "Zn", "O", "Cd", "O", "Zn", "O", "Cd", "O", "Zn", "O", "Zn", "O", "Cd", "O", "Zn", "O", "Zn", "O", "Zn", "O", "Zn", "O"], "positions_A": [[-0.03, 1.786, 1.26], [-0.016, 1.816, 3.232], [1.607, 0.91, 3.884], [1.603, 0.887, 0.591], [-0.003, 1.844, 6.49], [0.011, 1.858, 8.456], [1.621, 0.922, 9.111], [1.614, 0.911, 5.847], [0.016, 1.879, 11.739], [0.013, 1.891, 13.712], [1.646, 0.956, 14.318], [1.627, 0.947, 11.077], [-1.686, 4.636, 1.299], [-1.647, 4.635, 3.256], [-0.011, 3.693, 3.844], [-0.024, 3.7, 0.841], [-1.607, 4.634, 6.49], [-1.598, 4.652, 8.456], [0.012, 3.719, 9.117], [-0.003, 3.701, 5.822], [-1.605, 4.672, 11.724], [-1.617, 4.678, 13.687], [0.013, 3.771, 14.323], [0.017, 3.742, 11.082], [3.205, 1.852, 1.23], [3.213, 1.844, 3.2], [4.819, 0.913, 3.888], [4.8, 0.885, 0.572], [3.223, 1.837, 6.509], [3.238, 1.853, 8.47], [4.857, 0.924, 9.11], [4.834, 0.912, 5.85], [3.246, 1.886, 11.709], [3.245, 1.905, 13.67], [4.839, 0.955, 14.332], [4.864, 0.946, 11.076], [1.636, 4.639, 1.294], [1.62, 4.639, 3.252], [3.213, 3.689, 3.912], [3.203, 3.705, 0.51], [1.601, 4.636, 6.491], [1.619, 4.654, 8.456], [3.238, 3.725, 9.093], [3.224, 3.701, 5.868], [1.639, 4.672, 11.725], [1.643, 4.68, 13.688], [3.241, 3.745, 14.379], [3.244, 3.745, 11.057], [0.026, 1.905, 17.097], [0.037, 1.83, 19.24], [1.642, 0.934, 19.818], [1.745, 0.92, 16.263], [0.021, 1.811, 22.591], [-0.035, 1.825, 24.611], [1.577, 0.903, 25.31], [1.55, 0.867, 21.806], [-1.606, 4.707, 16.981], [-1.674, 4.772, 18.941], [0.001, 3.852, 19.961], [0.014, 3.89, 16.274], [-1.628, 4.679, 22.611], [-1.68, 4.641, 24.602], [-0.063, 3.7, 25.28], [-0.045, 3.684, 22.123], [3.239, 1.884, 17.057], [3.23, 1.872, 19.063], [4.848, 0.953, 19.741], [4.748, 0.918, 16.284], [3.267, 1.905, 22.603], [3.202, 1.869, 24.771], [4.82, 0.941, 25.384], [4.968, 0.974, 21.693], [1.632, 4.698, 16.995], [1.712, 4.747, 18.963], [3.259, 3.765, 19.635], [3.241, 3.74, 16.363], [1.773, 4.675, 22.708], [1.609, 4.64, 24.861], [3.237, 3.71, 25.444], [3.406, 3.805, 21.593], [-0.012, 1.87, 28.14], [-0.03, 1.765, 30.282], [1.618, 0.91, 30.812], [1.682, 0.871, 27.261], [-1.65, 4.667, 28.01], [-1.753, 4.736, 29.968], [-0.031, 3.821, 30.886], [-0.054, 3.836, 27.255], [3.182, 1.839, 28.06], [3.191, 1.852, 30.063], [4.775, 0.901, 30.784], [4.711, 0.894, 27.325], [1.576, 4.654, 27.97], [1.686, 4.724, 29.944], [3.192, 3.728, 30.702], [3.204, 3.7, 27.406]]}, "run_times": ["r²SCAN+rVV10 relaxation of a strained layer in VASP, 2 runs (4 to 32 atoms): 170 to 2,916 s each on 16 vCPUs (AMD EPYC, Intel Xeon).", "r²SCAN and HSE06 levels of a strained layer in VASP, 2 runs (4 to 32 atoms): 267 to 6,609 s each on 16 vCPUs (AMD EPYC, Intel Xeon).", "r²SCAN levels of a strained layer, without and with spin–orbit coupling, in VASP, 2 runs (4 to 32 atoms): 101 to 1,004 s each on 16 vCPUs (AMD EPYC, Intel Xeon).", "r²SCAN relaxation of the superlattice in VASP, 2 runs (96 atoms): 2,206 to 2,737 s each on 60 vCPUs (AMD EPYC, Intel Xeon)."]}